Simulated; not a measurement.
{"formula": "Cs2AgBiBr6", "space_group": "Fm-3m", "property": "the optical frequencies, with the atoms that move in each", "method": {"name": "lattice dynamics at Γ, starting from the crystal as relaxed in PBE0", "program": "our DFT code", "run_in": "PBE0", "as_run": ["Our DFT code calculated the vibrations at Γ by perturbation theory in PBE0, for the relaxed crystal. The force constants come from a coarser k-mesh than usual, and are corrected by the change that r²SCAN shows between the two."], "in_general": "The harmonic frequencies at the zone centre of the primitive cell are calculated in the ground state's own method and magnetic order, for a metal or an insulator. They leave out the longitudinal shift, anharmonicity and the rest of the zone, so they can't show that a crystal is stable. Against 15 or more crystals' measurements, r²SCAN's and HSE06's highest frequency was typically 2 or 3% off, more if soft. Our DFT code gives the force constants, or VASP the forces on displaced atoms, from which our own scripts take them. The scripts impose the crystal's symmetry and the acoustic sum rule, and find the modes."}, "notes": ["Our DFT code calculated the vibrations at Γ by perturbation theory in PBE0, for the relaxed crystal. The force constants come from a coarser k-mesh than usual, and are corrected by the change that r²SCAN shows between the two."], "caution": "Some of these results are doubtful; see the notes after them.", "values": {"lowest_optical_vibration_at_Γ_in_cm⁻¹": -17, "highest_vibration_at_Γ_without_the_longitudinal_shift_in_cm⁻¹": 173}, "structure": {"cell": {"a": 11.409}, "sites": [["Cs", "8c", 0.25, 0.25, 0.25], ["Ag", "4a", 0, 0, 0], ["Bi", "4b", 0.5, 0.5, 0.5], ["Br", "24e", 0.2501, 0, 0]], "relaxed_in": "PBE0", "starting_structure": "a calculated one from the Materials Project"}, "notes_on_the_results": {"notes": ["Optical vibrations at Γ in cm⁻¹, each with the element that has the largest share of its kinetic energy: 17i (×3, 100% Br), 30 (×3, 75% Cs), 30 (×3, 100% Cs), 40 (×3, 100% Br), 48 (×3, 50% Br), 66 (×3, 100% Br), 86 (×3, 43% Ag), 129 (×2, 100% Br), 129 (×3, 58% Br), 173 (100% Br). In a polar crystal these are the transverse frequencies.", "The lowest frequency is too near zero to tell whether the crystal would distort, since for such a vibration a real one under 20 cm⁻¹ can't be told from an imaginary one.", "With an imaginary vibration, no element's frequency in step with its copies is given, nor the root mean square of all."], "on_the_method": {"caveats": ["The lowest frequency is too near zero to tell whether the crystal would distort, since for such a vibration a real one under 20 cm⁻¹ can't be told from an imaginary one."]}}, "run_times": {"this_calculation": ["Our DFT code, PBE0 DFPT Γ-point phonons with their ground state (10 atoms, 3×3×3 k-mesh): 9.3 min on 32 vCPUs (AMD EPYC).", "Our DFT code, r²SCAN DFPT Γ-point phonons with their ground state, 2 runs (10 atoms): 36 s (3×3×3 k-mesh) and 3.3 min (4×4×4 k-mesh) on 16 vCPUs (Intel Xeon).", "Together these used 6.0 vCPU-hours."]}}